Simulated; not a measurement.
{"material": "amorphous As₂₄Sb₂₄Te₂₉Se₂₃", "nominal_atomic_percent": {"As": 24.0, "Sb": 24.0, "Se": 23.0, "Te": 29.0}, "how_its_cells_were_made": "A learned potential (a NEP) cooled 6 melts of about 100 atoms (starting temperature 1200 K) at 0.7 K/ps, under 0.3 GPa, and another, PET-MAD, annealed them. VASP, in r²SCAN+rVV10 without spin, then relaxed each glass's atoms and volume at 0 K. The melts were cooled under a load, which was chosen to bring six trial glasses near their measured densities. So fast a quench leaves more disorder than a real glass has, and the composition may really crystallise or unmix.", "cell": "Number 4 of 6. One cell's values scatter about the glass's.", "atoms_in_the_cell": {"As": 24, "Sb": 24, "Se": 23, "Te": 29}, "structure": {"method": "A learned potential's quench, last relaxed in r²SCAN+rVV10 by our DFT code.", "cubic_cell_side_angstrom": 14.764, "positions_angstrom": {"As": [[1.87, 11.44, 11.47], [1.5, 4.61, 5.0], [1.57, 8.05, 8.5], [8.04, 10.89, 14.39], [0.7, 1.12, 5.31], [2.19, 11.75, 5.12], [2.61, 0.11, 10.33], [7.99, 13.33, 9.8], [9.01, 13.12, 0.44], [12.78, 3.46, 4.43], [10.64, 13.7, 3.99], [4.39, 10.84, 4.43], [13.57, 6.16, 5.94], [4.22, 1.17, 13.69], [6.6, 0.66, 2.06], [3.06, 13.71, 6.39], [11.64, 1.96, 2.73], [2.86, 0.39, 4.37], [10.11, 11.96, 2.28], [0.28, 2.89, 3.63], [7.94, 6.09, 6.66], [2.62, 10.31, 7.8], [6.84, 10.25, 1.76], [1.41, 13.79, 12.15]], "Sb": [[12.93, 3.07, 0.61], [7.0, 2.74, 11.34], [8.06, 6.46, 10.37], [13.91, 7.85, 11.17], [8.7, 3.71, 2.42], [8.59, 9.28, 7.64], [11.04, 13.22, 8.56], [4.07, 5.54, 10.22], [13.61, 2.05, 11.83], [5.78, 1.07, 7.8], [8.84, 7.72, 14.23], [9.5, 2.01, 9.88], [0.54, 7.75, 3.17], [10.94, 5.08, 12.49], [2.94, 9.94, 0.64], [0.44, 14.31, 8.78], [12.8, 3.47, 8.8], [12.83, 8.23, 0.25], [3.85, 6.42, 0.51], [5.06, 6.22, 4.27], [11.47, 11.41, 5.17], [10.18, 11.55, 12.21], [11.28, 7.31, 5.18], [2.29, 3.07, 13.61]], "Se": [[10.88, 8.16, 7.73], [7.94, 4.94, 12.5], [3.37, 4.35, 3.49], [4.85, 8.59, 14.24], [6.18, 4.05, 9.25], [10.37, 4.39, 9.27], [1.49, 7.51, 0.24], [9.31, 13.98, 11.74], [3.33, 9.06, 3.11], [9.72, 8.06, 11.77], [3.03, 13.84, 13.94], [13.69, 5.83, 8.39], [4.29, 4.82, 13.2], [11.33, 11.08, 9.9], [6.02, 14.67, 10.17], [13.01, 12.56, 6.91], [6.14, 4.65, 5.98], [10.47, 9.3, 0.72], [13.27, 14.53, 10.61], [7.17, 2.13, 3.87], [8.04, 11.44, 3.5], [10.45, 5.72, 0.21], [13.41, 9.72, 12.88]], "Te": [[14.03, 10.05, 2.11], [4.19, 1.71, 1.46], [12.94, 14.47, 3.03], [8.53, 1.4, 7.28], [14.47, 8.63, 5.84], [0.16, 11.55, 9.49], [1.82, 13.21, 2.89], [3.94, 11.32, 9.82], [13.03, 6.04, 2.72], [6.94, 5.96, 2.13], [5.92, 11.99, 13.26], [2.04, 7.92, 11.14], [13.88, 5.52, 12.77], [7.89, 8.24, 5.05], [5.63, 7.88, 10.61], [4.88, 9.51, 6.65], [5.03, 12.1, 1.35], [3.22, 6.28, 7.55], [9.86, 4.82, 5.4], [1.77, 2.62, 10.77], [5.68, 13.52, 6.2], [11.0, 2.3, 13.31], [9.1, 11.97, 6.68], [1.89, 2.85, 6.95], [7.39, 11.0, 10.81], [14.56, 0.94, 14.34], [12.38, 1.79, 6.58], [11.47, 13.26, 14.34], [8.01, 1.89, 0.24]]}}, "density": {"method": "The volume that VASP's r²SCAN+rVV10 gave after the learned potential's quench.", "known_error": "It was about 4% under the measured density in 32 chalcogenide glasses and films.", "g_per_cm3": 5.28}, "thermal_conductivity": {"method": "Calculated by the harmonic theory of Allen and Feldman, in r²SCAN+rVV10 without spin, by our plane-wave PAW DFT code. That relaxed the cell's atoms again at its volume, to 0.003 eV/Å, and found its force constants by perturbation theory, at 300 eV and Γ. They were interpolated to 4×4×4 wavevectors, with the long-ranged forces of the Born charges. A mode's diffusivity sums its couplings to the others by the heat flux, and we gave that sum's delta function a Gaussian's standard deviation of 0.31 meV, which is four spacings of the lower half of the modes. The modes have Bose–Einstein statistics, and the structure is frozen at every temperature. Anharmonicity, the long free paths of sound waves, any electrons' heat and a film's interfaces are left out.", "known_error": "It usually reads low, and it failed its check on changes. For about 35 chalcogenide glasses and films at room temperature, it gave a median of about 0.75 of the measured value, and 0.6 to 1.15 for eight in ten. Most bulk selenides read about 0.7, as did Ge₂Sb₂Te₅, the best-measured film, while one laboratory's films and two Te-rich glasses mostly read high. It followed the changes among bulk Ge–Ga–Se glasses, but among like tellurides it did worse than assuming none. Other temperatures are unchecked, and many such glasses soften or crystallise below 600 K.", "at_300_k_w_per_m_k": 0.142, "along_x_y_and_z_at_300_k_w_per_m_k": [0.15, 0.13, 0.148], "by_temperature_w_per_m_k": {"100 K": 0.132, "150 K": 0.138, "200 K": 0.141, "250 K": 0.142, "300 K": 0.142, "400 K": 0.143, "500 K": 0.143, "600 K": 0.144}}, "dielectric_response": {"method": "Perturbation theory in r²SCAN+rVV10 by our DFT code, on one shifted k-point, with the ions' part from the harmonic modes at Γ. One soft mode can dominate that part in a cell.", "known_error": "These weren't checked against measurements, and defect levels in a quenched cell's gap can inflate them. In 99 chalcogenide cells the electronic constant was a median 6% above that of a method in VASP, and the static one 9%. In this cell, the program warned that the k-points may be too few for this response.", "electronic_dielectric_constant": 13.9, "static_dielectric_constant": 25.0, "mean_born_charges_e": {"As": 0.7, "Sb": 2.96, "Se": -2.08, "Te": -1.38}}, "run_times": ["r²SCAN+rVV10 relaxation, perturbation theory with a field and Allen–Feldman sums in our DFT code (100 atoms): 3,000 s on 16 vCPUs (AMD EPYC)."]}